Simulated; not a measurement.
{"formula": "Hf3N4", "space_group": "C2/m", "property": "point defect", "of": {"defect": "O on N's site", "site": ["N", "4i", 0.1547, 0, 0.3401]}, "method": {"name": "HSE06 supercell at one k-point, with the atoms held where r²SCAN left them after a search in PBEsol, and corrected for its size", "program": "VASP 6.6.1, with our DFT code for the band gap and the permittivities, and pydefect 0.10.1 for the correction"}, "notes": ["Charges from +1 to −1 were calculated, in a supercell of 63 atoms whose images lie 9.6 Å apart. There, at one mean-value k-point, away from Γ, VASP relaxed eleven defect structures with PBEsol, and then, with r²SCAN, the best at each charge that the defect held. A relaxation stops, often at its first step in the second functional, once it is predicted to gain under 4 meV more in the first or 8 meV in the second, and that gain is counted. One that runs out of steps may have up to 50 meV left. The size correction (after Kumagai and Oba) uses a static permittivity of 31 to 64 by axis. Of two sites it is on the one that is lowest at a charge of +1, by 0.48 eV in PBEsol. Its other charges were started only there, and on another site its levels may differ.", "Only the nearest neighbours are listed, so longer bonds may be left out.", "A shallow level's depth isn't the hybrid's own, since the model takes its mass and permittivity from the study in r²SCAN.", "The remaining notes are on the crystal's structure and ground state.", "The gap in r²SCAN is typically 20 to 30% too narrow, by our tests."], "caution": "Some of these results are doubtful; see the notes after them.", "values": {"host_band_gap_eV": 1.89, "stable_charges": [1, 0], "further_charges_may_be_stable": true, "transition_levels": [{"charges": "+1/0", "above_valence_band_eV": 1.89, "below_conduction_band_eV": 0.0, "kind": "shallow donor"}]}, "structure": {"cell": {"a": 10.579, "b": 3.201, "c": 5.631, "beta": 105.48}, "sites": [["Hf", "2a", 0, 0, 0], ["Hf", "4i", 0.2272, 0, 0.7262], ["N", "4i", 0.1547, 0, 0.3401], ["N", "4i", 0.3799, 0, 0.1098]], "relaxed_in": "r²SCAN", "starting_structure": "a calculated one from the Open Quantum Materials Database"}, "ground_state": {"method": "r²SCAN", "program": "our DFT code", "energy_above_hull_meV_per_atom": 0, "magnetic_order": "none"}, "notes_on_the_results": {"notes": ["VASP then ran HSE06 on two of the defect's structures and on the perfect cell, with the atoms held. Those are the states that were stable in r²SCAN or might become so, and the hybrid hasn't tested any other charge. The valence-band top is the perfect cell's highest level, moved by r²SCAN's step from its k-point to the true top, and the gap of 1.9 eV is HSE06's by our DFT code. These values leave out spin–orbit coupling, which hardly changes the ground state's gap.", "As the Fermi level rises through the gap, the defect's charge goes from +1 to 0. (+1/0) is shallow: no deeper state of its electron was found, and a hydrogen-like model with a calculated band mass of 0.55 free-electron masses binds it by under 0.01 eV. No negative state was found to be stable in the gap.", "Counting from the valence-band top, the study from r²SCAN's energies, in the same gap, has (+1/0) shallow, under 0.01 eV from the conduction-band bottom by a hydrogen-like model.", "At a charge of +1, it has 4 Hf at 2.16 to 2.25 Å, where N had 4 Hf at 2.10 to 2.16 Å.", "In HSE06 some of the charge is in a band at a charge of 0, so that state is left out.", "At a charge of −1 the extra electrons spread widely from each of the search's usual starting structures that settled in PBEsol, whose conduction band lies too low. So four distorted starting structures were relaxed again at a k-point where that band lies 0.56 eV higher. None gave a settled structure with those electrons localised in the gap. A DX centre isn't ruled out.", "These further numbers aren't settled. A state at a charge of 0 isn't counted, since some of the charge is in a band. If it is counted, then by HSE06's own states, at +1 and 0, (+1/0) lies 0.14 eV inside the conduction band. The energy of so spread an electron depends on the cell. At its one k-point, the perfect crystal's lowest empty level lies 0.43 eV above the conduction-band bottom, and the electron gains up to 0.16 eV by exchange with itself."], "on_the_method": {"known_error": "Twenty donors' levels were 0.13 eV from measured ones on average, but the eight deeper than 0.1 eV were 0.3 off and the worst 1.2."}}, "run_times": {"this_property": ["Our DFT code, r²SCAN single point (7 atoms, 108 k-points): 7 s on 4 vCPUs (Intel Xeon).", "Our DFT code, HSE06 single point with band energies (7 atoms, 196 k-points, bands at 4 k-points): 2.3 min on 16 vCPUs (Intel Xeon).", "Our DFT code, r²SCAN single point with band energies (7 atoms, 225 k-points, bands at 4 k-points): 10 s on 4 vCPUs (Intel Xeon).", "Our DFT code, r²SCAN DFPT Γ-point phonons, permittivity and Born charges with their ground state (7 atoms, 240 k-points, further k-points of its own for the field's response): 59 s on 16 vCPUs (AMD EPYC).", "pydefect, finite-size charge corrections, 11 runs: 2 to 5 s each on 4 vCPUs, summing to 40 s.", "Its runs, timed or not, include those on the perfect crystal, and the semilocal search for the defect's structures."]}}